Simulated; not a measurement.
{"series": "Al(C2H5)3Cl* + RuCl(CO)3* → Al(C2H5)2Cl* + Ru(C2H5)Cl(CO)3*, on the clean faces of conductors", "what_changes": "the face", "about": "These values are gathered from the members' own records, and the series may have further members that aren't given here. A pair of members is compared in the methods that have both. The methods disagree on it if two put it in opposite orders, each by more than any stated margin, and it's otherwise too close to tell if one is within that margin. Signs are counted likewise. A percentage is null where the mean size is within the margin. Agreement between methods doesn't show that they're right.", "quantities": [{"quantity": "the reaction's energy, in eV", "methods_and_checks": ["Plane-wave PAW DFT. rev-vdW-DF2 made the structures and vibrations, from starts that learned potentials proposed, and r²SCAN+rVV10, optB88-vdW and RPBE are single points on those structures. optB88-vdW is close kin to rev-vdW-DF2, so their agreement shows little, and RPBE has no dispersion, so it binds large fragments too weakly. A star marks what is adsorbed. Each fragment is alone in its cell on a clean face, where a film that grows is crowded and rough. Energies are electronic, with no zero-point energy unless they say so. Against 9 binding energies of H, O and small molecules on Ru, Rh and Ir, derived from measurements, the mean absolute error was 0.33 eV (29% of the mean size) in rev-vdW-DF2, 0.49 (43%) in r²SCAN+rVV10, 0.33 (29%) in optB88-vdW and 0.29 (25%) in RPBE. In rev-vdW-DF2, all of them were too strong. RPBE's error is mostly that of NH₃ and two alkanes, which it binds too weakly or not at all. In rev-vdW-DF2, 7 differences between them of over 0.2 eV (0.61 on average) were 25% off, and 100% had the right sign. So rev-vdW-DF2 missed our pass mark (0.2 eV and 25%, with differences under 50% off and 85% right in sign). Trends between faces are barely tested. No measured case had a halogen, a precursor or a large ligand, or was on Mo or a compound. In all 26 whole reactions that were checked against tabulated enthalpies (of metal halides, carbonyls and RuO₄), all four methods put the way from the gaseous precursor to the film too far uphill, by a mean 1.6 to 1.9 eV a molecule (47% to 57% of the mean size). Their spread doesn't show this error, and how it's shared among the steps is unknown."], "members": [{"member": "RuAl(100)", "note": "Al(C2H5)3Cl* has a pose 0.18 eV lower in rev-vdW-DF2 that counts as broken, though its Al–C distance is only 2.81 Å, so its energy depends on where a bond is taken to end.", "rev-vdW-DF2": 0.2, "r²SCAN+rVV10": 0.18, "optB88-vdW": 0.23, "RPBE": 0.33}, {"member": "RuAl(110)", "note": "Al(C2H5)3Cl* is 0.15 eV higher in rev-vdW-DF2 in the lowest pose found with no bond past the usual limit. Ru(C2H5)Cl(CO)3* has a ligand that touches its Ru only by another atom than the usual C, which is 2.55 Å away.", "rev-vdW-DF2": -1.08, "r²SCAN+rVV10": -1.22, "optB88-vdW": -1.11, "RPBE": -1.0}], "agreement": {"margin": 0.05, "all methods but RPBE": {"on_each_member's_sign": {"agree": 2, "disagree": 0}, "on_each_pair's_order": {"agree": 1, "disagree": 0}}, "all methods": {"on_each_member's_sign": {"agree": 2, "disagree": 0}, "on_each_pair's_order": {"agree": 1, "disagree": 0}}, "r²SCAN+rVV10 against rev-vdW-DF2": {"on_each_member's_sign": {"agree": 2, "disagree": 0}, "on_each_pair's_order": {"agree": 1, "disagree": 0}, "mean_difference": -0.08, "mean_absolute_difference_as_percent_of_the_mean_size": 12.5, "mean_absolute_difference_in_changes_between_members_as_percent_of_their_mean_size": 9.4}, "optB88-vdW against rev-vdW-DF2": {"on_each_member's_sign": {"agree": 2, "disagree": 0}, "on_each_pair's_order": {"agree": 1, "disagree": 0}, "mean_difference": 0.0, "mean_absolute_difference_as_percent_of_the_mean_size": 4.7, "mean_absolute_difference_in_changes_between_members_as_percent_of_their_mean_size": 4.7}, "RPBE against rev-vdW-DF2": {"on_each_member's_sign": {"agree": 2, "disagree": 0}, "on_each_pair's_order": {"agree": 1, "disagree": 0}, "mean_difference": 0.105, "mean_absolute_difference_as_percent_of_the_mean_size": 16.4, "mean_absolute_difference_in_changes_between_members_as_percent_of_their_mean_size": 3.9}}}, {"quantity": "the barrier, as the rise from the reactants to the highest of them, the top and the products, in eV", "methods_and_checks": ["Plane-wave PAW DFT. rev-vdW-DF2 made the structures and vibrations, from starts that learned potentials proposed, and r²SCAN+rVV10, optB88-vdW and RPBE are single points on those structures. optB88-vdW is close kin to rev-vdW-DF2, so their agreement shows little, and RPBE has no dispersion, so it binds large fragments too weakly. A star marks what is adsorbed. Each fragment is alone in its cell on a clean face, where a film that grows is crowded and rough. Energies are electronic, with no zero-point energy unless they say so. Against 15 barriers of small molecules on Ru, Rh, Ir and NiAl, derived from measurements (three are those of functionals that match molecular beams, one of them RPBE), the mean absolute error was 0.41 eV (46% of the mean size) in rev-vdW-DF2, 0.50 (55%) in r²SCAN+rVV10, 0.35 (39%) in optB88-vdW and 0.16 (18%) in RPBE. On average rev-vdW-DF2 put the 7 from the gas 0.56 eV (77%) too low, the 5 splittings on the surface 0.29 eV (31%) too low and the 3 recombinations 0.28 eV (22%) too high. In rev-vdW-DF2, 29 differences between them of over 0.2 eV (0.87 on average) were 58% off, and 86% had the right sign. So rev-vdW-DF2 missed our pass mark (0.2 eV and 25%, with differences under 50% off and 85% right in sign). RPBE met it. Trends between faces are barely tested. No measured case had a halogen, a precursor or a large ligand, or was on Mo or a silicide. In all 26 whole reactions that were checked against tabulated enthalpies (of metal halides, carbonyls and RuO₄), all four methods put the way from the gaseous precursor to the film too far uphill, by a mean 1.6 to 1.9 eV a molecule (47% to 57% of the mean size). Their spread doesn't show this error, and how it's shared among the steps is unknown."], "members": [{"member": "RuAl(100)", "note": "The Al–C distance is already 2.55 Å in the minimum before this saddle, which is past what counts as a bond. Al(C2H5)3Cl* has a pose 0.18 eV lower in rev-vdW-DF2 that counts as broken, though its Al–C distance is only 2.81 Å, so its energy depends on where a bond is taken to end. ", "r²SCAN+rVV10": 2.52, "optB88-vdW": 2.19, "RPBE": 2.42}, {"member": "RuAl(110)", "note": "On the lowest proposed path DFT couldn't converge this step's saddle, so the barrier is only an estimate, which may be too high or too low. Al(C2H5)3Cl* is 0.15 eV higher in rev-vdW-DF2 in the lowest pose found with no bond past the usual limit. Ru(C2H5)Cl(CO)3* has a ligand that touches its Ru only by another atom than the usual C, which is 2.55 Å away. ", "r²SCAN+rVV10": 2.13, "optB88-vdW": 1.92, "RPBE": 2.27}]}]}